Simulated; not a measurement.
{"fragment": "Cu(CH3)", "formula": "CuCH3", "face": "η₂-CuAl(001)", "about": "Part of a network of reactions for the thermal atomic layer deposition of CuAl on itself. The slab was cut from the crystal at rev-vdW-DF2's lattice (a = 12.064, b = 4.085, c = 6.914 Å), and is 11.3 Å thick, with its lowest 70% of atoms held and Al and Cu outermost. That cell is monoclinic, with β = 124.9°. In rev-vdW-DF2 it had the lowest surface energy of 43 endings of 6 low-index faces that aren't polar, each in its smallest cell, at chemical potentials midway between those of the film's equilibria with its two neighbouring solids. In rev-vdW-DF2's tests of this slab with Cl, CO and an adatom, a finer k-mesh than the energies' moved an energy of adsorption by up to 0.02 eV (1.6%), a wider cell (where the site was the same) by 0.01 eV (1.1%), and more held layers by 0.05 eV (3.6%), where the percentages are of those energies' mean size. The film is taken to be this form of the crystal, though it may grow in another, or be amorphous.", "method": "Plane-wave PAW DFT. rev-vdW-DF2 made the structures and vibrations, from starts that learned potentials proposed, and r²SCAN+rVV10, optB88-vdW and RPBE are single points on those structures. optB88-vdW is close kin to rev-vdW-DF2, so their agreement shows little, and RPBE has no dispersion, so it binds large fragments too weakly. A star marks what is adsorbed. Each fragment is alone in its cell on a clean face, where a film that grows is crowded and rough. Energies are electronic, with no zero-point energy unless they say so. The slab is Al60Cu55, with its lowest 80 atoms held, in a cell of 1.23 nm² by 27.5 Å, with a dipole correction. Its k-mesh is 2×2 shifted for structures and 3×3 shifted for energies, which are extrapolated from a Gaussian smearing of 0.2 eV. Each energy had a search for lower electronic states. rev-vdW-DF2's also tested for a magnet, and the other methods have spin only where it found one. Free molecules and solids were relaxed in rev-vdW-DF2 too, in cells and meshes of their own, and each method has one cutoff for them and the slab. Atoms count as bonded within 1.22 times the sum of their covalent radii plus 0.1 Å, and hollows of different stacking aren't told apart. Wavenumbers are with the slab held still, so by the reduced mass the stretch of a bond to one of its atoms is too low, by up to about half where that atom is much the lighter.", "search": "The learned potential PET-MAD relaxed 40 starts, which were made by docking it at random sites. It then tried 16 changes to the lowest. Another learned potential relaxed 96 more starts. DFT relaxed 3 of the proposed structures.", "known_errors": ["Against 9 binding energies of H, O and small molecules on Ru, Rh and Ir, derived from measurements, the mean absolute error was 0.33 eV (29% of the mean size) in rev-vdW-DF2, 0.49 (43%) in r²SCAN+rVV10, 0.33 (29%) in optB88-vdW and 0.29 (25%) in RPBE. In rev-vdW-DF2, all of them were too strong. RPBE's error is mostly that of NH₃ and two alkanes, which it binds too weakly or not at all. In rev-vdW-DF2, 7 differences between them of over 0.2 eV (0.61 on average) were 25% off, and 100% had the right sign. So rev-vdW-DF2 missed our pass mark (0.2 eV and 25%, with differences under 50% off and 85% right in sign). Trends between faces are barely tested. No measured case had a halogen, a precursor or a large ligand, or was on Mo or a compound.", "In all 26 whole reactions that were checked against tabulated enthalpies (of metal halides, carbonyls and RuO₄), all four methods put the way from the gaseous precursor to the film too far uphill, by a mean 1.6 to 1.9 eV a molecule (47% to 57% of the mean size). Their spread doesn't show this error, and how it's shared among the steps is unknown.", "A random 75 early fragments were searched again, about three times as hard and from another seed. In rev-vdW-DF2 that found a state over 0.1 eV lower (3% of a mean formation energy) in 6 of them, by at most 0.8 eV. The larger ones among them had had about 50 to 65 starts on PET-MAD, where later ones have 112."], "formation_energy_eV": {"reaction": "Cu(solid) + CH4(g) → Cu(CH3)* + 0.5 H2(g)", "rev-vdW-DF2": 0.46, "r²SCAN+rVV10": 0.56, "optB88-vdW": 0.41, "RPBE": 0.71, "range": "0.30 eV, 56% of their mean size (0.15 eV without RPBE)", "signs": "agree"}, "in_rev-vdW-DF2": {"bonded": "Cu to 3 Al and 2 Cu; C to 1 Al", "bonds_to_the_slab_Å": {"Cu1–Al(s)": [2.47, 2.47, 2.47], "Cu1–Cu(s)": [2.49, 2.5], "C2–Al(s)": [2.14]}, "own_bonds_Å": {"Cu1–C2": 2.1, "C2–H3": 1.1, "C2–H4": 1.1, "C2–H5": 1.12}, "bader_charge_e": -1.02, "bader_charges_e": {"Cu1": -0.41, "C2": -0.66, "H3": 0.02, "H4": 0.02, "H5": 0.01}, "work_function_eV": {"clean": 4.09, "with_it": 4.05}, "d_band_centre_of_the_bonded_atoms_when_clean_eV": -3.59, "largest_move_of_a_slab_atom_Å": 0.48, "wavenumbers_cm-1": "101 125 127 154 160 240 409 529 655 1188 1339 1399 2777 2946 3008", "poses_and_their_eV_above_it_on_the_structures_mesh": [["Cu to 3 Al and 2 Cu; C to 1 Al", 0.0], ["Cu to 3 Al and 2 Cu; C to 1 Al", 0.18]], "structure_Å": "Cu1 0.00 0.00 1.18; C2 0.89 1.51 2.33; H3 0.40 2.45 2.64; H4 1.95 1.54 2.64; H5 0.43 0.73 2.98; Cu(s) -0.03 -0.05 -1.31; Al(s) 1.17 1.97 0.26; Cu(s) -1.12 -1.90 0.01; Al(s) 1.40 -1.74 0.11; Al(s) -2.20 0.39 0.11"}, "run_times": ["a search for a fragment's poses with the learned potential PET-MAD (120 atoms): 251 s on 16 vCPUs (Intel Xeon).", "relaxations with a learned potential, and not DFT (120 atoms): 15 s on one shared H100.", "rev-vdW-DF2 relaxation of a slab, 4 runs (115 to 120 atoms): 109 to 871 s each on 16 vCPUs (AMD EPYC, Intel Xeon).", "rev-vdW-DF2 single point on a slab, with a search for lower electronic states, 3 runs (115 to 120 atoms): 61 to 821 s each on 16 vCPUs (Intel Xeon).", "r²SCAN+rVV10 single point on a slab, with a search for lower electronic states, 2 runs (115 to 120 atoms): 171 to 219 s each on 16 vCPUs (AMD EPYC).", "optB88-vdW single point on a slab, with a search for lower electronic states, 2 runs (115 to 120 atoms): 55 to 266 s each on 16 vCPUs (AMD EPYC, Intel Xeon).", "RPBE single point on a slab, with a search for lower electronic states, 2 runs (115 to 120 atoms): 43 to 163 s each on 16 vCPUs (AMD EPYC, Intel Xeon).", "rev-vdW-DF2 force constants of an adsorbate by finite differences in the DFT code (120 atoms): 2,741 s on 16 vCPUs (Intel Xeon)."]}